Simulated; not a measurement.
{"formula": "Mg3(PO4)2", "space_group": "P2_1/c", "property": "relaxed structure and ground state", "method": {"name": "BEEF-vdW", "program": "VASP 6.6.1", "in_general": "The crystal is relaxed with density functional theory in VASP, a plane-wave PAW code, using BEEF-vdW, a nonlocal van der Waals functional that was trained on molecules, solids and surfaces, with spin. DFT starts from a learned potential's guess (PET-MAD or PET-OMat) where that lies near the starting structure, and from the starting structure too where the guess goes far. A few collinear magnetic orders are tried wherever a moment survives, and the relaxation keeps the starting symmetry unless such an order lowers it. All this is at 0 K, for perfectly ordered crystals, without zero-point energy, spin–orbit coupling or a Hubbard U. VASP gives the energies, forces and stresses, and our own optimiser moves the atoms and the cell, with the stress corrected for the finite cutoff."}, "values": {"volume_Å3_per_atom": 12.76, "density_g_per_cm3": 2.63, "formation_energy_eV_per_atom": -2.653, "band_gap_eV": 5.2, "least_direct_gap_eV": 5.23, "magnetic_order": "none"}, "structure": {"cell": {"a": 5.128, "b": 8.376, "c": 8.971, "beta": 120.55}, "sites": [["Mg", "2a", 0, 0, 0], ["Mg", "4e", 0.0171, 0.1434, 0.6086], ["P", "4e", 0.331, 0.6948, 0.2984], ["O", "4e", 0.1781, 0.6381, 0.7378], ["O", "4e", 0.1886, 0.5765, 0.1438], ["O", "4e", 0.2548, 0.645, 0.4379], ["O", "4e", 0.3243, 0.1985, 0.1273]], "relaxed_in": "BEEF-vdW", "starting_structure": "a measured one from the Crystallography Open Database", "before_relaxation": {"space_group": "P2_1/c", "cell": {"a": 5.071, "b": 8.282, "c": 8.832, "beta": 120.93}, "sites": [["Mg", "2a", 0, 0, 0], ["Mg", "4e", 0.0175, 0.1432, 0.6095], ["P", "4e", 0.3359, 0.6946, 0.3004], ["O", "4e", 0.1878, 0.6371, 0.7408], ["O", "4e", 0.1914, 0.5759, 0.1455], ["O", "4e", 0.2599, 0.6446, 0.4411], ["O", "4e", 0.3226, 0.1995, 0.1262]]}}, "measured": ["Measured at 296 K: a = 5.071 Å, b = 8.282 Å, c = 8.832 Å and β = 120.93° (Hong et al., Acta Crystallographica C, 2010; COD 2017953). The relaxed volume is 4.3% larger. In the measured cell, the relaxed fractional coordinates put every atom within 0.05 Å of its measured place."], "notes_on_the_results": {"notes": ["Relaxed Mg₃(PO₄)₂: space group P2_1/c, 26 atoms in the primitive cell, 12.76 Å³ per atom, 2.63 g/cm³", "Neighbours: Mg1 has 6 O (2 at 2.06, 2 at 2.18 and 2 at 2.21 Å) [MgO₆ octahedron, angles 80 to 100°]. Mg2 has 5 O at 2.00 to 2.16 Å. P has 4 O (1 at 1.54, 2 at 1.55 and 1 at 1.56 Å). O1, O2, O3 and O4 have 1 P at 1.54 to 1.56 Å and 2 Mg at 2.00 to 2.21 Å. The shortest Mg–Mg distance is 3.04 Å.", "Formation energy: −2.653 eV per atom, from hcp Mg (space group P6_3/mmc), black P (space group Cmce; measured enthalpies usually start from red P or else from white P, which lies higher) and O₂ molecules.", "Magnetism: no moments survive from a start with parallel spins.", "Band gap (BEEF-vdW): 5.20 eV, indirect, from a point near k = (0, 0, 0.33) to Γ. At their nearest, the two edges' k-points lie 0.27 Å⁻¹ apart. The least direct gap is 5.23 eV, at Γ. Here k is in the reciprocal axes of the conventional cell."]}, "run_times": {"this_calculation": ["VASP, BEEF-vdW single point, 2 runs (26 atoms): 68 s (16 k-points, spin-polarised, light settings) and 93 s (60 k-points) on 32 vCPUs (Intel Xeon).", "The learned potential PET-OMat, finite-difference Hessian to precondition DFT's relaxation (26 atoms): 11 s on 4 vCPUs (AMD EPYC).", "VASP, BEEF-vdW relaxation (26 atoms, 16 k-points, 4 steps): 2.9 min on 32 vCPUs (AMD EPYC).", "VASP, BEEF-vdW single point with band energies (26 atoms, 36 k-points, bands at 106 k-points): 5.7 min on 32 vCPUs (AMD EPYC).", "Together these used 6.0 vCPU-hours."]}}